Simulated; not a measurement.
{"formula": "AgGeTeS", "space_group": "Cm", "property": "optical response and colour of a metal", "method": {"name": "r²SCAN+rVV10", "program": "dft", "known_error": "In our tests on 21 metals, its reflectance near 633 nm missed the measured one by 4 percentage points in the median, but by 19 to 28 in copper, TiN and AuAl₂, and in an earlier test by 38 in VN."}, "notes": ["The spectrum is that of independent particles, without local fields or spin–orbit coupling. The free electrons' damping isn't calculated, but taken as 0.1 eV. The transitions between bands are smeared by 0.1 eV, and their lifetimes, which would smooth peaks and dips, are left out.", "A reflectance is a flat surface's at normal incidence, and the colour is that of its mirror reflection in daylight. They and ε are means over polarisations. The film is free-standing and has that mean ε, and the sunlight is AM1.5G. The sphere is far smaller than the wavelength, and a value for a range is a mean over photon energy. The dip is the lowest clear local minimum from 390 to 750 nm, and its place is only rough.", "The lowest plasmon is taken as the first energy at which ε₁ rises through zero with an ε₂ under 2, or under 5 if that zero is sharp. The strongest peak of energy loss can lie far higher. Over 8 eV ε₁ often grazes zero, so the plasmon can be many eV wide, and another zero could have counted. Its energy hasn't been tested against measurement."], "caution": "Some of these results are doubtful; see the notes after them.", "structure": {"cell": {"a": 6.27, "b": 5.051, "c": 6.339, "beta": 96.82}, "sites": [["Ag", "2a", 0, 0, 0], ["Ge", "2a", 0.4397, 0, 0.4123], ["Te", "2a", 0.8678, 0, 0.5536], ["S", "2a", 0.4164, 0, 0.0618]], "relaxed_in": "r²SCAN+rVV10", "starting_structure": "a calculated one from the Alexandria database"}, "values": {"unscreened_plasma_energy_of_free_electrons_eV": 3.53, "least_unscreened_plasma_energy_over_polarisations_eV": 0.66, "polarisation_of_plasmon_and_onset": "in the direction in which the crystal conducts best", "lowest_plasmon_eV": 15.55, "interband_onset_eV": 0.41, "reflectance_percent": {"450 nm": 34, "550 nm": 31, "633 nm": 35, "650 nm": 37}, "permittivity_at_633_nm": {"ε1": 6.9, "ε2": 3.4}, "dip_in_reflectance": {"wavelength_nm": 570, "reflectance_percent": 31}, "interband_ε2": {"0.5 eV": 1.8, "0.75 eV": 6.2, "1 eV": 8.8, "1.25 eV": 6.2, "1.5 eV": 4.2, "2 eV": 3.5, "3 eV": 8.0, "5 eV": 8.6}, "colour_CIELAB": {"L*": 63, "a*": 2, "b*": -2, "C*": 3}, "sunlight_absorbed_by_an_opaque_piece_percent": 61, "daylight_through_a_10_nm_film_percent": 55, "width_of_hyperbolic_range_eV": 0.7, "absorption_of_a_small_sphere_in_water_um2_per_um3": {"400 to 700 nm": 13, "700 to 1350 nm": 4.0}, "mean_interband_ε2_from_800_to_2500_nm": 6.2}, "ground_state": {"method": "r²SCAN+rVV10", "program": "dft", "energy_above_hull_meV_per_atom": 106, "magnetic_order": "none"}, "notes_on_the_results": {"notes": ["The free electrons' plasma energy is 3.53 eV (5.9 along b, 1.6 along a and 0.7 perpendicular to the ab plane). The plasmon is given for light polarised in the direction in which the crystal conducts best. That polarisation's ε₁ first rises through zero at 2.10 eV, but with an ε₂ of 4.8 that is too damped to count as a plasmon. With such a loss a zero counts only if its width is under a fifth of its energy, and this one's width is 0.60 eV. The lowest zero that is sharp, or has little loss, is the plasmon at 15.55 eV.", "Up to 8 eV, the mean ε₂ of the transitions between bands has local peaks of 8.8 at 1.0 eV and 11 at 4.2 eV. For light polarised in the direction in which the crystal conducts best, the ε₂ of the transitions between bands first reaches 1 at 0.41 eV. A clear window, in which it stays under 1 just above the plasmon, is looked for only where the plasmon lies under 5 eV.", "At 633 nm, by axis, ε is −2.4 + 4.6i along b, 9.3 + 1.9i at 9° from c and 14 + 3.9i nearly perpendicular to the bc plane. Depending on the polarisation, the reflectance runs from 26 to 45%, a contrast of 19 points.", "Between 0.5 and 5 eV, a small sphere of it in water absorbs with its most prominent peak at 1.92 eV, where its cross-section for each volume is 16 μm² per μm³ and ε is −3.1 + 4.6i for the polarisation that absorbs most. By 5 eV that cross-section has risen further, to 51. The sphere's plasmon needs ε₁ near −3.5 and a small ε₂.", "From 1.13 eV to 1.83 eV the crystal is hyperbolic: ε₁ is negative for one polarisation and positive for another, and in both larger in size than ε₂. The loss matters least at 1.60 eV, where ε is −10 + 7.5i along b and 8.4 + 1.7i at 25° from c. Its lower end is set by the negative ε₁, and just beyond it ε is −21 + 21i along b. Its upper end is set by the negative ε₁, and just beyond it ε is −4.8 + 4.9i along b. The next widest such range is from 0.30 to 0.87 eV.", "r²SCAN+rVV10 puts the filled d bands of Ag too high, so any transitions from them begin too low, in a true metal by some tenths of an eV. Its free electrons move almost only along one direction. Such a metal often opens a gap by a Peierls distortion, which needs a larger cell or less symmetry than the relaxation allows."]}, "run_times": {"this_property": ["r²SCAN+rVV10 single point with independent-particle optics (4 atoms, 648 k-points, 324-point k-mesh for the optics, 57 bands, k·p interpolation between the k-points): 55 s on 4 vCPUs (AMD EPYC)."]}}